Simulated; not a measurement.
{"formula": "La3PdPt2Pb3", "space_group": "P-62m", "property": "plasma frequency and Fermi velocity", "method": {"name": "r²SCAN", "program": "The DFT code and BoltzTraP2 26.3.1", "known_error": "In our tests on 28 metals, its plasma frequencies missed the measured ones by 13% in the median and were mostly too high, most of all in the magnets Fe and FeSn, at 1.7 and 2.6 times the measured."}, "notes": ["BoltzTraP2 interpolated the bands from 228 irreducible k-points. The sums over the Fermi surface are at 300 K, without spin–orbit coupling. The plasma frequency is Drude's, unscreened. All electrons are taken to have one mean free path λ, which isn't calculated. Correlations that make electrons heavier are left out."], "structure": {"cell": {"a": 7.879, "c": 4.189}, "sites": [["La", "3f", 0.4137, 0, 0], ["Pd", "1a", 0, 0, 0], ["Pt", "2d", "1/3", "2/3", 0.5], ["Pb", "3g", 0.7488, 0, 0.5]], "relaxed_in": "r²SCAN", "starting_structure": "a calculated one from the Open Quantum Materials Database"}, "values": {"plasma_frequency_eV": 2.66, "rms_fermi_velocity_1e5_m_per_s": 3.97, "resistivity_times_mean_free_path_1e-16_ohm_m2": 29.1, "lowest_plasma_frequency_eV": 2.29, "highest_plasma_frequency_eV": 3.27, "resistivity_times_mean_free_path_along_best_axis_1e-16_ohm_m2": 19.0, "resistivity_times_mean_free_path_along_worst_axis_1e-16_ohm_m2": 39.7}, "ground_state": {"method": "r²SCAN", "program": "dft", "energy_above_hull_meV_per_atom": 0, "magnetic_order": "none"}, "notes_on_the_results": {"notes": ["The plasma frequency is 2.29 eV in the ab plane and 3.27 along c, with a root mean square of 2.66. On their own k-mesh, these sums have 0.43 states per eV and atom at the Fermi level.", "The resistivity times λ is 39.7 × 10⁻¹⁶ Ω m² in the ab plane and 19.0 along c, with a harmonic mean of 29.1."]}, "run_times": {"this_property": ["r²SCAN single point with band energies (9 atoms, 250 k-points, bands at 42 k-points): 46 s on 4 vCPUs (Intel Xeon).", "r²SCAN single point with band energies, 4 runs (9 atoms, 250 k-points): from 18 s (bands at 108 k-points) to 30 s (bands at 320 k-points) on 16 vCPUs (Intel Xeon), summing to 95 s.", "BoltzTraP2, band interpolation and Boltzmann transport, 3 runs (9 atoms, 7 bands): from 4 s (42 irreducible k-points) to 5 s (108 irreducible k-points) on 4 vCPUs (AMD EPYC), summing to 13 s.", "Together these used 29 vCPU-minutes."]}}